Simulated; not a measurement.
{"formula": "AgCr2Se4", "space_group": "Fd-3m", "property": "band gap", "method": {"name": "HSE06, without phonons or spin–orbit coupling", "program": "dft", "known_error": "In our tests HSE06 left no gap in two magnets that are measured to have one of about 1 eV or more."}, "notes": ["The calculation keeps the crystal's symmetry, so it could miss a gap that needs orbitals or charges to order, or atoms to pair.", "The remaining notes are on the crystal's structure and ground state.", "Without a U, r²SCAN can turn an insulating sulfide or selenide with moments into a metal, as r²SCAN did GaV₄S₈ in our tests, though most such metals had no gap in HSE06 either.", "r²SCAN can give a metal moments that are too large, or that the real one lacks, and can choose the wrong order."], "values": {"band_gap_eV": 0.0}, "structure": {"origin_choice": 2, "cell": {"a": 10.673}, "sites": [["Ag", "8a", 0.125, 0.125, 0.125], ["Cr", "16d", 0.5, 0.5, 0.5], ["Se", "32e", 0.2634, 0.2634, 0.2634]], "relaxed_in": "r²SCAN", "starting_structure": "a calculated one, made by putting other elements into a structure from the Materials Project or the Crystallography Open Database and relaxing it with the learned potential PET-OMat"}, "ground_state": {"method": "r²SCAN", "program": "dft", "energy_above_hull_meV_per_atom": 0, "band_gap_eV": 0.0, "magnetic_order": "ferromagnetic"}, "notes_on_the_results": {"notes": ["Neither spin has a gap at the Fermi level in HSE06."]}, "run_times": {"this_property": ["HSE06 single point with band energies (14 atoms, 4×4×4 k-mesh, bands at 2 k-points, spin-polarised): 3.3 min on 16 vCPUs (AMD EPYC).", "HSE06 single point with band energies (14 atoms, 4×4×4 k-mesh, bands at 2 k-points, spin-polarised): 2.3 min on 32 vCPUs (AMD EPYC).", "PBEsol+U single point, 6 runs (14 atoms, 2×2×2 k-mesh, spin-polarised): 9 to 15 s each on 4 vCPUs (AMD EPYC), summing to 72 s.", "PBEsol+U search for the lowest filling of the orbitals (14 atoms, 2×2×2 k-mesh, spin-polarised, light settings): 8 s on 4 vCPUs (AMD EPYC).", "Together these used 2.2 vCPU-hours."]}}